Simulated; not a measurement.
{"property": "formation energy and charge levels of a defect in a 2D semiconductor or insulator", "host": "monolayer SnS (puckered)", "formula": "SnS", "defect": "Cu on a site of Sn", "symbol": "Cu_Sn", "series": ["Atoms on a site of Sn, in monolayer SnS, with what is put in changing", "Monolayers with Cu on the site of a cation, with the host changing"], "method": "Plane-wave PAW DFT in our DFT code, on a free-standing monolayer that repeats only in its plane, with no symmetry and no vibrations. r²SCAN+rVV10 made 82 rough relaxations in a cell of 48 sites at one k-point, from different sites, remade bonds, random moves and net spins, and from the lowest neutral shapes among 120 relaxations in a learned potential. The search had no starts from the learned potential PET-MAD. In 3,051 other cases its starts gave a neutral form over 0.1 eV (4% of a typical gap) below the other first starts' in 1.0%, and such a form of another defect in 2.4%. That test covered only neutral states. r²SCAN+rVV10 relaxed the lowest few at each charge in the main cell of 100 sites at Γ, and HSE06, which has no dispersion here, relaxed the lowest few of those, and each charge's shape at the next. r²SCAN+rVV10 also tried HSE06's lowest. rev-vdW-DF2 relaxed only r²SCAN+rVV10's lowest, or failing that HSE06's. Each of these three functionals has its own lattice, which is held. Forces were brought under 0.025 eV/Å. The charges from −2 to +2 were tried. The screened hybrid is a single point on HSE06's structure. It is r²SCAN with a share of exact exchange that follows the sheet's calculated screening, from 10% at short range to 100% at long range. Spin–orbit coupling is only in the values that name it, which are single points with any moment along the normal. Each listed charge's lowest state in the main cell was tested by our DFT code's search for lower electronic states. A charged cell is corrected to a lone defect by our own form of the dielectric-slab correction (after Komsa and others, Phys. Rev. X 4, 031044), with r²SCAN+rVV10's static polarisabilities and the far atoms' potentials.", "lab_check_and_known_error": "This kind missed its lab check for levels, sites and ionisation energies, and passed it for the type of doping. The levels were measured by tunnelling in Mo and W dichalcogenides on substrates, while these sheets are free, and are themselves uncertain by 0.1 to 0.35 eV. With spin–orbit shifts added, HSE06's one-electron levels missed 21 measured depths by 0.30 eV on average (14% of the gap, against a mark of 10%), mostly by being shallower, and ordered 87% of clearly different pairs rightly. Its charge transition levels missed 12 by 0.29 eV (15%), the screened hybrid's by 0.27 (14%), and both ordered only 55% rightly. HSE06 had the measured type of doping in 24 of 26 cases, and the site, shape or spin in 10 of 14, some of them measured on thicker crystals, and two hosts' ionisation energies missed by 3% on average. Before doubtful measurements were set aside those were 25 of 29, 10 of 15 and, for three hosts, 6%. No formation energy was checked against a measurement. In r²SCAN+rVV10, and mostly in Mo and W dichalcogenides, a cell about twice as large moved formation energies and levels by 0.02 eV on average (under 1% of the mean energy or gap), though a shallow carrier's can move by 0.2. In that functional VASP repeated 49 formation energies to 0.02 eV on average (0.7% of their mean size), and 99 levels to under 0.01 eV (0.3% of the gap). In 59 cases from across this kind, a search with three times the starts found an HSE06 state that was over 0.1 eV lower (4% of a typical gap) at 10 of 195 charges, by up to 0.85 eV, though at none in a Mo or W dichalcogenide.", "definitions": "A defect counts as named while its guests stay near their sites and no other atom leaves its own by most of a bond. Other defects of the same atoms, such as swaps, weren't searched in full. Charge transition levels are thermodynamic, between the lowest shapes and spins found at each charge, and include the weakly screened energy of charging a sheet in vacuum. Of the band gaps, only the screened hybrid's and G₀W₀'s have that energy too, so a level just beyond another method's edge (a negative depth) can be inside a free sheet's gap. The screened hybrid's depths can be a few tenths of an eV too large, as its gap is mostly wider than G₀W₀'s and lacks spin–orbit coupling. A substrate or a dielectric would narrow the gap, and make donors and acceptors shallower. A carrier spreads over the cell if its mean weight on the outer half of the atoms is over 60% of that on all. A charge that is only such a carrier isn't counted, and a method that doesn't hold a charge has no value for its levels. A defect that is positive at mid-gap acts as a donor, and one that is negative as an acceptor, while a neutral one may still be a deep trap. There two charges are given where a level lies within 0.1 eV, and a neutral defect's spread carrier counts as given up. The screening length is 2π times the in-plane polarisability. One-electron levels are Kohn–Sham eigenvalues above that method's valence band, aligned by the far atoms with no charge correction. They're among the ten bands on either side of the last filled one, less those that spread over the cell. Without spin or spin–orbit coupling each holds two electrons. HSE06's solid reservoirs have r²SCAN+rVV10's cells, which are scaled to its own minimum unless they hold layers, chains or molecules. In a limit that is rich in one of the host's elements, the monolayer sets the other's, and no further compound is considered. A method in which the monolayer is unstable against its elements has no such limits. Heights count from the bent sheet, and nearest atoms are in Å from the defect's middle, with z along the normal. Moments are Hirshfeld's. A small v is a vacancy.", "notes": ["Cu_Sn(+2) bends or strains the whole cell, so its energy depends on the cell's size.", "Cu_Sn(+2) fits the model of its charge poorly, so its correction is less sure.", "At the charge -2, r²SCAN+rVV10 didn't hold a further electron at the defect.", "In the screened hybrid the charge +2 isn't listed as stable, since it's the lowest only at Fermi levels where the perfect sheet itself traps carriers, or within 0.05 eV of those."], "host_values": {"lattice_constants_Å": {"HSE06": [3.965, 4.439], "r²SCAN+rVV10": [3.959, 4.353], "rev-vdW-DF2": [4.053, 4.243]}, "bonds_in_HSE06_Å": {"Sn–S": [2.57, 2.66]}, "band_gap_eV": {"HSE06": 2.23, "screened hybrid": 3.08, "r²SCAN+rVV10": 1.87, "rev-vdW-DF2": 1.51, "r²SCAN+rVV10 with spin–orbit coupling": 1.79, "G₀W₀ from r²SCAN, on HSE06's structure": 3.07}, "valence_band_from_the_vacuum_eV": {"HSE06": -5.21, "screened hybrid": -5.67, "r²SCAN+rVV10": -4.95, "rev-vdW-DF2": -4.79, "r²SCAN+rVV10 with spin–orbit coupling": -4.96}, "static_screening_length_in_r²SCAN+rVV10_Å": 79.6, "carriers_trapped_by_the_perfect_sheet": {"about": "In the same cells and methods, the sheet with no defect was searched for a pair of holes or of electrons that traps itself, from joined atoms and broken bonds, and in HSE06 for a single carrier, from a few distortions. A positive depth means that they are lower trapped than in the band, and a negative one that the state is metastable. No barrier to trapping was calculated, and none of this was checked against a measurement.", "states": [{"carriers": "an electron", "structure_in_HSE06": "Of the host's atoms, these have drawn together: S–Sn from 3.37 to 2.67 Å. Of the host's atoms, these have drawn apart: S–Sn from 2.66 to 3.12 Å, S–Sn from 2.66 to 3.15 Å and S–Sn from 2.66 to 3.26 Å. The sheet bends by 0.3 Å across the cell. The largest moment is 0.31 μB, on Sn.", "transition": "(0/-1)", "below_the_conduction_band_eV": {"HSE06": -0.44, "screened hybrid": -0.01}}, {"carriers": "two electrons", "structure_in_HSE06": "Of the host's atoms, these have drawn together: S–Sn from 3.37 to 2.61 Å, S–Sn from 3.37 to 2.69 Å, S–Sn from 3.37 to 2.75 Å and Sn–Sn from 4.16 to 3.01 Å. Of the host's atoms, these have drawn apart: S–Sn from 2.66 to 3.18 Å, S–Sn from 2.66 to 3.24 Å and S–Sn from 2.66 to 3.52 Å. The sheet bends by 0.4 Å across the cell.", "transition": "(0/-2)", "below_the_conduction_band_eV": {"HSE06": -0.16, "screened hybrid": 0.28, "r²SCAN+rVV10": -0.3}}, {"carriers": "a hole", "structure_in_HSE06": "No bond is made or broken. The sheet bends by 0.2 Å across the cell. The largest moment is 0.32 μB, on Sn.", "transition": "(+1/0)", "above_the_valence_band_eV": {"HSE06": -0.15, "screened hybrid": 0.23}}, {"carriers": "two holes", "structure_in_HSE06": "Of the host's atoms, these have drawn together: S–Sn from 3.37 to 2.60 Å (×2). Of the host's atoms, these have drawn apart: S–Sn from 2.66 to 3.47 Å (×2). The sheet bends by 0.5 Å across the cell.", "transition": "(+2/0)", "above_the_valence_band_eV": {"HSE06": -0.08, "screened hybrid": 0.26, "r²SCAN+rVV10": -0.36}}]}, "formation_energy_eV_per_formula_unit": {"HSE06": -0.82, "r²SCAN+rVV10": -0.77, "rev-vdW-DF2": -0.83}}, "formation_energy_when_neutral_eV": {"from fcc Cu and α-Sn": {"HSE06": 0.94, "r²SCAN+rVV10": 1.07, "rev-vdW-DF2": 1.19}, "on the two limits": "They are lower bounds, since a guest's own compounds with the host's elements may form first, which can raise them by several eV.", "Sn-rich, with Cu from fcc Cu": {"HSE06": 0.94, "r²SCAN+rVV10": 1.07, "rev-vdW-DF2": 1.19}, "S-rich, with Cu from fcc Cu": {"HSE06": 0.12, "r²SCAN+rVV10": 0.3, "rev-vdW-DF2": 0.36}}, "charge_with_the_Fermi_level_at_mid_gap": {"HSE06": "-1", "screened hybrid": "-1", "r²SCAN+rVV10": "-1", "rev-vdW-DF2": "-1"}, "charges_stable_within_the_gap": {"HSE06": [1, 0, -1], "screened hybrid": [1, 0, -1]}, "charge_transition_levels": [{"transition": "(+2/+1)", "from_the_vacuum_eV": {"HSE06": -5.59, "screened hybrid": -5.65, "r²SCAN+rVV10": -5.46, "rev-vdW-DF2": -5.33, "r²SCAN+rVV10 with spin–orbit coupling": -5.47}, "above_the_valence_band_eV": {"HSE06": -0.38, "screened hybrid": 0.02, "r²SCAN+rVV10": -0.51, "rev-vdW-DF2": -0.54, "r²SCAN+rVV10 with spin–orbit coupling": -0.51}, "below_the_conduction_band_eV": {"HSE06": 2.61, "screened hybrid": 3.06, "r²SCAN+rVV10": 2.38, "rev-vdW-DF2": 2.05, "r²SCAN+rVV10 with spin–orbit coupling": 2.3}, "notes_on_the_results": {"caution": ["In HSE06 and the screened hybrid the perfect sheet's own level for trapped holes is deeper than this one or within 0.2 eV of it, so in this step the defect holds them little better, if at all."]}}, {"transition": "(+1/0)", "from_the_vacuum_eV": {"HSE06": -4.69, "screened hybrid": -4.97, "r²SCAN+rVV10": -4.98, "rev-vdW-DF2": -4.87, "r²SCAN+rVV10 with spin–orbit coupling": -4.99}, "above_the_valence_band_eV": {"HSE06": 0.52, "screened hybrid": 0.7, "r²SCAN+rVV10": -0.02, "rev-vdW-DF2": -0.08, "r²SCAN+rVV10 with spin–orbit coupling": -0.03}, "below_the_conduction_band_eV": {"HSE06": 1.71, "screened hybrid": 2.38, "r²SCAN+rVV10": 1.89, "rev-vdW-DF2": 1.59, "r²SCAN+rVV10 with spin–orbit coupling": 1.81}}, {"transition": "(0/-1)", "from_the_vacuum_eV": {"HSE06": -4.61, "screened hybrid": -4.59, "r²SCAN+rVV10": -4.43, "rev-vdW-DF2": -4.38, "r²SCAN+rVV10 with spin–orbit coupling": -4.44}, "above_the_valence_band_eV": {"HSE06": 0.6, "screened hybrid": 1.08, "r²SCAN+rVV10": 0.53, "rev-vdW-DF2": 0.41, "r²SCAN+rVV10 with spin–orbit coupling": 0.52}, "below_the_conduction_band_eV": {"HSE06": 1.63, "screened hybrid": 2.0, "r²SCAN+rVV10": 1.34, "rev-vdW-DF2": 1.1, "r²SCAN+rVV10 with spin–orbit coupling": 1.26}}], "agreement_of_the_methods": "HSE06, r²SCAN+rVV10 and rev-vdW-DF2 agree on the sign of the formation energy from the elements, and span 0.25 eV, or 21% of the largest. HSE06, screened hybrid, r²SCAN+rVV10 and rev-vdW-DF2 agree on its charge at mid-gap. From the vacuum, the 4 functionals' (+2/+1) levels span 0.32 eV, or 14% of HSE06's gap. From the vacuum, the 4 functionals' (+1/0) levels span 0.29 eV, or 13% of HSE06's gap. From the vacuum, the 4 functionals' (0/-1) levels span 0.23 eV, or 10% of HSE06's gap.", "states": [{"charge": 2, "method": "HSE06", "net_spin_μB": 1, "structure": "One Cu lies 1.20 Å inwards and 0.57 Å sideways from a site of Sn, with 3 S at 2.27 and 2.29 (×2) Å. Of the host's atoms, these have drawn together: S–Sn from 3.37 to 2.46 Å and S–Sn from 3.37 to 2.74 Å. Of the host's atoms, these have drawn apart: S–Sn from 2.66 to 3.82 Å. The sheet bends by 0.6 Å across the cell.", "largest_moments_μB": ["Sn 0.32", "S 0.12", "S 0.11", "S 0.09", "S 0.06", "S 0.06"], "Bader_charges_e": ["Cu +0.47"], "one_electron_levels_in_the_gap_eV": {"HSE06": ["0.07: up, filled, 60% on S, 36% on Sn", "1.81: up, empty, 52% on S, 46% on Sn", "0.81: down, empty, 53% on S, 43% on Sn", "1.83: down, empty, 52% on S, 46% on Sn"], "r²SCAN+rVV10 with spin–orbit coupling": ["0.22: empty", "1.04 (×2): empty"]}, "charge_correction_eV": 1.93, "nearest_atoms": ["Cu 0.02 -0.28 0.36", "S 0.11 1.44 -1.11", "S -1.88 -1.47 0.82", "S 1.88 -1.52 0.92", "Sn 2.00 -2.06 -1.59", "Sn -2.03 -2.08 -1.66", "S 1.87 3.09 1.99", "S -2.04 3.14 1.69", "Sn 2.06 2.67 -0.35", "Sn -3.79 0.17 1.46", "S -0.01 -3.78 -1.26", "Sn 3.84 0.01 1.62", "Sn -2.03 2.92 -0.77", "Sn -0.03 -4.14 1.31"], "next_states_found": [{"higher_by_eV": {"HSE06": 0.03}, "net_spin_μB": 1, "structure": "One Cu lies 1.24 Å inwards and 0.57 Å sideways from a site of Sn, with 3 S at 2.24, 2.27 and 2.30 Å. Of the host's atoms, these have drawn together: S–Sn from 3.37 to 2.46 Å and S–Sn from 3.37 to 2.74 Å. Of the host's atoms, these have drawn apart: S–Sn from 2.66 to 3.89 Å. The sheet bends by 0.6 Å across the cell."}, {"higher_by_eV": {"HSE06": 0.07}, "net_spin_μB": 1, "structure": "One S lies 0.72 Å outwards and 1.10 Å sideways from a site of S, with 1 Cu at 2.24 Å and 2 Sn at 2.41 and 2.69 Å. From it, that site's other neighbours are 1 Sn at 4.21 Å. One Cu lies 1.06 Å inwards and 0.72 Å sideways from a site of S, with 3 S at 2.24 and 2.29 (×2) Å and 1 Sn at 3.20 Å. A site of Sn is empty, and around it S–S is 4.29 Å, against 3.96 Å in the perfect sheet. Those two sites are 2.57 Å apart. Of the host's atoms, these have drawn together: S–Sn from 3.37 to 2.68 Å and S–Sn from 3.37 to 2.74 Å. Of the host's atoms, these have drawn apart: S–Sn from 2.66 to 3.15 Å, S–Sn from 2.66 to 3.20 Å and S–Sn from 2.66 to 3.52 Å. The sheet bends by 0.5 Å across the cell."}]}, {"charge": 1, "method": "HSE06", "net_spin_μB": 0, "structure": "One Cu lies 1.15 Å inwards and 0.59 Å sideways from a site of Sn, with 3 S at 2.27, 2.29 and 2.32 Å and 1 Sn at 3.21 Å. Of the host's atoms, these have drawn together: S–Sn from 3.37 to 2.47 Å and S–Sn from 3.37 to 2.74 Å. Of the host's atoms, these have drawn apart: S–Sn from 2.66 to 3.91 Å. The sheet bends by 0.4 Å across the cell.", "Bader_charges_e": ["Cu +0.46"], "one_electron_levels_in_the_gap_eV": {"HSE06": ["1.90: empty, 49% on S, 49% on Sn"], "r²SCAN+rVV10 with spin–orbit coupling": ["0.10 (×2): filled", "1.18 (×2): empty"]}, "charge_correction_eV": 0.46, "nearest_atoms": ["Cu 0.05 -0.29 0.31", "S 0.18 1.29 -1.31", "S -1.86 -1.45 0.82", "S 1.91 -1.52 0.96", "Sn 2.01 -2.03 -1.55", "S 1.83 2.99 1.83", "Sn -2.03 -2.04 -1.64", "S -2.09 3.05 1.18", "Sn 2.06 2.53 -0.51", "Sn -3.81 0.22 1.35", "S 0.00 -3.76 -1.23", "Sn 3.87 0.02 1.61", "Sn -0.05 -4.11 1.32"], "next_states_found": [{"higher_by_eV": {"HSE06": 0.04}, "net_spin_μB": 0, "structure": "One S lies 0.56 Å outwards and 0.94 Å sideways from a site of S, with 1 Cu at 2.28 Å and 2 Sn at 2.41 and 2.67 Å. From it, that site's other neighbours are 1 Sn at 3.95 Å. One Cu lies 1.25 Å inwards and 0.83 Å sideways from a site of S, with 3 S at 2.28 and 2.31 (×2) Å and 1 Sn at 3.19 Å. A site of Sn is empty, and around it S–S is 4.25 Å, against 3.96 Å in the perfect sheet. Those two sites are 2.57 Å apart. Of the host's atoms, these have drawn together: S–Sn from 3.37 to 2.76 Å. Of the host's atoms, these have drawn apart: S–Sn from 2.66 to 3.38 Å. The sheet bends by 0.3 Å across the cell."}, {"higher_by_eV": {"HSE06": 0.55}, "net_spin_μB": 0, "structure": "One Cu lies 0.74 Å inwards and 0.86 Å sideways from a site of Sn, with 3 S at 2.22 (×2) and 2.26 Å. The sheet bends by 0.3 Å across the cell."}]}, {"charge": 0, "method": "HSE06", "net_spin_μB": 1, "structure": "One Cu lies 0.71 Å inwards and 0.82 Å sideways from a site of Sn, with 3 S at 2.22 (×2) and 2.24 Å.", "largest_moments_μB": ["Cu 0.30", "S 0.17", "S 0.10", "S 0.09"], "Bader_charges_e": ["Cu +0.59"], "one_electron_levels_in_the_gap_eV": {"HSE06": ["0.66: down, empty, 52% on S, 28% on Cu, 21% on Sn"], "r²SCAN+rVV10 with spin–orbit coupling": ["0.08: filled", "0.32: empty"]}, "nearest_atoms": ["Cu 0.00 0.00 0.69", "S -2.00 -0.92 0.98", "S 2.00 -0.92 0.98", "S 0.00 1.32 -1.12", "Sn -2.03 -1.44 -1.54", "Sn 2.03 -1.44 -1.54", "S -1.98 3.51 1.11", "S 1.98 3.51 1.11", "S 0.00 -3.14 -1.17", "Sn 0.00 -3.61 1.36", "Sn -3.92 0.84 1.42", "Sn 3.92 0.85 1.42"], "next_states_found": [{"higher_by_eV": {"HSE06": 0.38}, "net_spin_μB": 1, "structure": "One Cu lies 0.94 Å inwards and 1.01 Å sideways from a site of Sn, with 3 S at 2.24, 2.27 and 2.38 Å and 2 Sn at 2.95 and 3.24 Å. From it, that site's other neighbours are 1 S at 3.87 Å. Of the host's atoms, these have drawn together: S–Sn from 3.37 to 2.79 Å. The sheet bends by 0.2 Å across the cell."}]}, {"charge": -1, "method": "HSE06", "net_spin_μB": 0, "structure": "One Cu lies 0.94 Å inwards and 0.78 Å sideways from a site of Sn, with 3 S at 2.25 and 2.30 (×2) Å and 2 Sn at 3.15 Å.", "Bader_charges_e": ["Cu +0.45"], "one_electron_levels_in_the_gap_eV": {"HSE06": ["0.18: filled, 59% on S, 30% on Sn, 11% on Cu"], "r²SCAN+rVV10 with spin–orbit coupling": ["0.02 (×2): filled", "0.29 (×2): filled"]}, "charge_correction_eV": 0.53, "nearest_atoms": ["Cu 0.00 -0.39 0.40", "S 0.00 0.90 -1.44", "S -1.96 -1.44 0.99", "S 1.96 -1.44 0.99", "Sn -2.00 -1.88 -1.52", "Sn 2.01 -1.89 -1.52", "S -1.97 3.02 0.95", "S 1.98 3.02 0.95", "S 0.00 -3.64 -1.17", "Sn 0.00 -3.99 1.37", "Sn 3.83 0.33 1.35", "Sn -3.83 0.33 1.35"]}], "lowest_neutral_shapes_of_the_search": [{"method": "r²SCAN+rVV10, roughly, in the small cell", "above_the_lowest_eV": 0.0, "net_spin_μB": 1, "structure": "One Cu lies 0.79 Å inwards and 0.78 Å sideways from a site of Sn, with 3 S at 2.20 Å."}, {"method": "r²SCAN+rVV10, roughly, in the small cell", "above_the_lowest_eV": 0.3, "net_spin_μB": 1, "structure": "One Cu lies 0.82 Å inwards and 0.24 Å sideways from a site of Sn, with 4 S at 2.27, 2.32, 2.35 and 2.39 Å. Of the host's atoms, these have drawn together: S–Sn from 3.31 to 2.75 Å. Of the host's atoms, these have drawn apart: S–Sn from 2.67 to 3.90 Å."}, {"method": "r²SCAN+rVV10, roughly, in the small cell", "above_the_lowest_eV": 0.48, "net_spin_μB": 1, "structure": "One Cu lies 1.05 Å inwards and 0.97 Å sideways from a site of Sn, with 3 S at 2.21, 2.24 and 2.36 Å and 3 Sn at 2.93, 3.20 and 3.24 Å. From it, that site's other neighbours are 1 S at 3.68 Å."}], "run_times": ["r²SCAN+rVV10 single point in our DFT code (48 atoms): 20 s on 4 vCPUs (AMD EPYC).", "r²SCAN+rVV10 rough relaxations of the search, up to eight in turn, in our DFT code, 18 runs (48 atoms): 91 to 2,926 s each on 4 vCPUs (AMD EPYC 9755).", "relaxations with a learned potential, and not DFT (48 atoms): 9 s on one shared H100.", "r²SCAN+rVV10 single point in our DFT code, 6 runs (100 atoms): 27 to 166 s each on 16 vCPUs (AMD EPYC, AMD EPYC 9755).", "r²SCAN+rVV10 relaxation in our DFT code, 13 runs (100 atoms): 130 to 440 s each on 16 vCPUs (AMD EPYC 9755).", "HSE06 single point in our DFT code (100 atoms): 14 s on one H100.", "HSE06 relaxation in our DFT code, 17 runs (100 atoms): 14 to 33 s each on one H100.", "HSE06 search for a lower electronic state in our DFT code, 6 runs (100 atoms): 30 to 37 s each on one H100.", "r²SCAN+rVV10 search for a lower electronic state in our DFT code, 5 runs (100 atoms): 234 to 345 s each on 16 vCPUs (AMD EPYC 9755, Intel Xeon 6975P-C).", "screened hybrid single point in our DFT code (100 atoms): 29 s on one H100.", "screened hybrid single point with a search for a lower electronic state in our DFT code, 4 runs (100 atoms): 43 to 93 s each on one H100.", "rev-vdW-DF2 single point in our DFT code (100 atoms): 29 s on 16 vCPUs (AMD EPYC).", "rev-vdW-DF2 relaxation with a search for a lower electronic state in our DFT code, 4 runs (100 atoms): 145 to 365 s each on 16 vCPUs (AMD EPYC 9755).", "r²SCAN+rVV10 spin–orbit single point in our DFT code (100 atoms): 15 s on one H200.", "r²SCAN+rVV10 spin–orbit single point with a search for a lower electronic state in our DFT code, 4 runs (100 atoms): 17 to 27 s each on one H100."]}